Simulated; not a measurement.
{"formula": "Ti2CoRhSb2", "space_group": "Pm", "property": "relaxed structure and formation energy", "method": {"name": "r²SCAN", "program": "dft", "known_error": "On compounds other than oxides and halides in our tests, it missed measured formation enthalpies by 0.06 eV per atom and volumes by 1.6% on average. Its competing phases and elements may have used any of our builds. Put on one zero, their energies agreed within 0.13 meV per atom in nine of ten, but about one magnetic run in fifty ended in another state."}, "notes": ["A learned potential took the relaxation's first steps, and DFT finished it. No distortion of lower symmetry was looked for, except any that an order of spins or orbitals brings, so the crystal may be unstable against one.", "The values with spin–orbit coupling rest on a further run, with no atom moved. All the others leave it out.", "The hull is built from a list of measured and predicted phases of these elements, in the same method. Most of those were relaxed by a learned potential and then loosely by DFT, which in a few left the potential's cell as it was.", "In our tests the cohesive energies of 22 transition metals missed by 0.4 eV per atom on average, and a compound carries its elements' errors in proportion.", "A label such as Ti1 counts that element's sites, in the structure's order.", "Our list of phases has no other structure of this formula, so none was compared.", "r²SCAN puts the magnetic metals Cr, Fe and Co too low in energy beside many of their compounds, so one that has been made can seem unstable, most of all where that element is among its competing phases. In our tests, the formation energies of CoSb, Co₂P, Zr₂Co, HfCo₂, FeGe, FeSi and Cr₃Si lay about 0.1 to 0.2 eV per atom above measured ones, but those of Pt's alloys with Cr or Fe (CrPt₃, FePt, FePt₃ and Fe₃Pt) lay about as far below."], "caution": "Some of these results are doubtful; see the notes after them.", "values": {"formation_energy_eV_per_atom": -0.787, "energy_above_hull_meV_per_atom": 13, "cohesive_energy_eV_per_atom": 4.89, "band_gap_eV": 0.85, "gap_is_direct": false, "least_direct_gap_eV": 0.95, "density_g_per_cm3": 7.76, "volume_Å3_per_atom": 17.86, "magnetic_order": "none", "formation_energy_with_spin_orbit_eV_per_atom": -0.783, "band_gap_with_spin_orbit_eV": 0.82, "least_direct_gap_with_spin_orbit_eV": 0.92, "dimensions_of_bonding": 3, "is_polar": true, "nearest_neighbours_Å": {"Ti–Co": 2.5, "Co–Sb": 2.53, "Ti–Rh": 2.59, "Rh–Sb": 2.62}, "neighbours": {"Ti1": "4 Co (1 at 2.55, 2 at 2.58 and 1 at 2.60 Å) and 6 Sb (1 at 2.92, 1 at 2.93 and 4 at 2.94 Å)", "Ti2, Ti5 and Ti8": "2 Co at 2.54 to 2.57 Å, 2 Rh at 2.61 to 2.69 Å and 6 Sb at 2.89 to 3.13 Å", "Ti3, Ti4 and Ti6": "1 Co at 2.50 to 2.55 Å, 3 Rh at 2.59 to 2.68 Å and 6 Sb at 2.94 to 3.11 Å", "Ti7": "3 Co (1 at 2.57 and 2 at 2.58 Å), 1 Rh at 2.60 Å and 6 Sb at 2.92 to 3.04 Å", "Co1, Co2, Co3 and Co4": "4 Sb at 2.53 to 2.57 Å and 4 Ti at 2.50 to 2.60 Å", "Rh1, Rh2, Rh3 and Rh4": "4 Ti at 2.59 to 2.69 Å and 4 Sb at 2.62 to 2.64 Å", "Sb1": "1 Co at 2.55 Å, 3 Rh at 2.63 Å and 6 Ti (1 at 2.94, 2 at 2.95 and 3 at 3.09 Å)", "Sb2, Sb5 and Sb8": "3 Co at 2.53 to 2.57 Å, 1 Rh at 2.64 Å and 6 Ti at 2.91 to 3.04 Å", "Sb3, Sb4 and Sb6": "2 Co at 2.54 to 2.56 Å, 2 Rh at 2.63 Å and 6 Ti at 2.89 to 3.13 Å", "Sb7": "4 Rh (3 at 2.62 and 1 at 2.63 Å) and 6 Ti at 3.02 to 3.06 Å"}, "lowest_mixture_of_other_formulas": [{"formula": "TiCoSb", "space_group": "F-43m", "share_of_atoms": 0.5, "formation_energy_eV_per_atom": -0.658, "structure_is_from": "the Materials Project"}, {"formula": "TiRhSb", "space_group": "F-43m", "share_of_atoms": 0.5, "formation_energy_eV_per_atom": -0.941, "structure_is_by_analogy": true}], "energy_above_that_mixture_meV_per_atom": 13}, "structure": {"cell": {"a": 7.336, "b": 4.224, "c": 14.042, "beta": 99.83}, "sites": [["Ti", "1a", 0, 0, 0], ["Ti", "1a", 0.2436, 0, 0.7512], ["Ti", "1a", 0.492, 0, 0.5024], ["Ti", "1a", 0.7458, 0, 0.2432], ["Ti", "1b", 0.0031, 0.5, 0.5034], ["Ti", "1b", 0.2449, 0.5, 0.2435], ["Ti", "1b", 0.4998, 0.5, 0.0028], ["Ti", "1b", 0.7563, 0.5, 0.7546], ["Co", "1a", 0.1854, 0, 0.5651], ["Co", "1a", 0.6863, 0, 0.0624], ["Co", "1a", 0.9398, 0, 0.8156], ["Co", "1b", 0.1857, 0.5, 0.0611], ["Rh", "1a", 0.4317, 0, 0.3087], ["Rh", "1b", 0.4362, 0.5, 0.8147], ["Rh", "1b", 0.6861, 0.5, 0.5661], ["Rh", "1b", 0.9354, 0.5, 0.3092], ["Sb", "1a", 0.1234, 0, 0.3808], ["Sb", "1a", 0.3706, 0, 0.1181], ["Sb", "1a", 0.6344, 0, 0.8791], ["Sb", "1a", 0.8828, 0, 0.6307], ["Sb", "1b", 0.1179, 0.5, 0.878], ["Sb", "1b", 0.3641, 0.5, 0.6248], ["Sb", "1b", 0.6231, 0.5, 0.3758], ["Sb", "1b", 0.8721, 0.5, 0.1183]], "relaxed_in": "r²SCAN", "before_relaxation": {"source": "a calculated one from the Open Quantum Materials Database", "space_group": "Pm", "cell": {"a": 7.369, "b": 4.242, "c": 14.11, "beta": 99.82}, "sites": [["Ti", "1a", 0, 0, 0], ["Ti", "1a", 0.2437, 0, 0.7514], ["Ti", "1a", 0.4928, 0, 0.5025], ["Ti", "1a", 0.7465, 0, 0.2429], ["Ti", "1b", 0.0042, 0.5, 0.5035], ["Ti", "1b", 0.2457, 0.5, 0.2432], ["Ti", "1b", 0.4999, 0.5, 0.0028], ["Ti", "1b", 0.7566, 0.5, 0.7548], ["Co", "1a", 0.1864, 0, 0.5652], ["Co", "1a", 0.6865, 0, 0.0624], ["Co", "1a", 0.9398, 0, 0.8157], ["Co", "1b", 0.1859, 0.5, 0.0611], ["Rh", "1a", 0.4326, 0, 0.3084], ["Rh", "1b", 0.4362, 0.5, 0.815], ["Rh", "1b", 0.687, 0.5, 0.5662], ["Rh", "1b", 0.9364, 0.5, 0.3089], ["Sb", "1a", 0.1245, 0, 0.3809], ["Sb", "1a", 0.3708, 0, 0.1178], ["Sb", "1a", 0.6344, 0, 0.8792], ["Sb", "1a", 0.8835, 0, 0.6309], ["Sb", "1b", 0.1179, 0.5, 0.8781], ["Sb", "1b", 0.3651, 0.5, 0.6251], ["Sb", "1b", 0.6243, 0.5, 0.3759], ["Sb", "1b", 0.8723, 0.5, 0.118]]}}, "notes_on_the_results": {"notes": ["The formation energy is relative to ω-Ti (lower in r²SCAN than its usual form), ferromagnetic fcc Co (lower in r²SCAN than its usual form), fcc Rh and rhombohedral Sb.", "No moments survive from a start with parallel spins.", "The band gap is indirect, from Γ to the zone-boundary point k = (0.5, 0.5, −0.5). The least direct gap lies at Γ. Here k is in the reciprocal axes of the conventional cell.", "Without spin–orbit coupling, a narrow gap in r²SCAN of a compound of Sb, Te, Hg or Tl can be too wide as well as too narrow."]}, "run_times": {"relaxation_and_ground_state": ["The learned potential PET-OMat, first guess at the structure, which DFT may not use (24 atoms): 12 s on 4 vCPUs (Intel Xeon).", "r²SCAN single point, 2 runs (24 atoms): 35 s (36 k-points) and 1.9 min (24 k-points, spin-polarised) on 4 vCPUs (AMD EPYC).", "r²SCAN single point, 2 runs (24 atoms): 29 s (100 k-points) and 30 s (96 k-points) on 16 vCPUs (AMD EPYC).", "r²SCAN relaxation (24 atoms, 40 k-points, 4 steps): 26 s on 16 vCPUs (AMD EPYC).", "r²SCAN single point with band energies, 2 runs (24 atoms, 60 k-points): 28 s (bands at 20 k-points) and 67 s (bands at 111 k-points) on 16 vCPUs (AMD EPYC).", "r²SCAN+SOC single point with band energies (24 atoms, 36 k-points, bands at 11 k-points): 72 s on 16 vCPUs (AMD EPYC).", "Together these used 78 vCPU-minutes."]}}